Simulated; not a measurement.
{"formula": "Pt", "space_group": "R-3m", "property": "optical response and colour of a metal", "method": {"name": "r²SCAN", "program": "dft", "known_error": "In our tests on 21 metals, its reflectance near 633 nm missed the measured one by 4 percentage points in the median, but by 19 to 28 in copper, TiN and AuAl₂, and in an earlier test by 38 in VN."}, "notes": ["The spectrum is that of independent particles, without local fields or spin–orbit coupling. The free electrons' damping isn't calculated, but taken as 0.1 eV. The transitions between bands are smeared by 0.1 eV, and their lifetimes, which would smooth peaks and dips, are left out.", "A reflectance is a flat surface's at normal incidence, and the colour is that of its mirror reflection in daylight. They and ε are means over polarisations. The film is free-standing and has that mean ε, and the sunlight is AM1.5G. The sphere is far smaller than the wavelength, and a value for a range is a mean over photon energy.", "The lowest plasmon is taken as the first energy at which ε₁ rises through zero with an ε₂ under 2, or under 5 if that zero is sharp."], "caution": "The crystal's structure or ground state is in some doubt; see the notes after the results.", "structure": {"cell": {"a": 2.75, "c": 21.107}, "sites": [["Pt", "3a", 0, 0, 0], ["Pt", "6c", 0, 0, 0.2227]], "relaxed_in": "r²SCAN", "starting_structure": "a calculated one from the Open Quantum Materials Database"}, "values": {"unscreened_plasma_energy_of_free_electrons_eV": 7.71, "least_unscreened_plasma_energy_over_polarisations_eV": 6.6, "polarisation_of_plasmon_and_onset": "across c", "lowest_plasmon_eV": null, "interband_onset_eV": null, "reflectance_percent": {"450 nm": 69, "550 nm": 75, "633 nm": 78, "650 nm": 78}, "permittivity_at_633_nm": {"ε1": -23, "ε2": 20}, "interband_ε2": {"0.5 eV": 146, "0.75 eV": 79, "1 eV": 51, "1.25 eV": 35, "1.5 eV": 27, "2 eV": 19, "3 eV": 11, "5 eV": 4.8}, "plasmonic_quality_−ε1/ε2_at_633_nm": 1.1, "colour_CIELAB": {"L*": 89, "a*": 0, "b*": 5, "C*": 5}, "sunlight_absorbed_by_an_opaque_piece_percent": 20, "daylight_through_a_10_nm_film_percent": 19, "width_of_hyperbolic_range_eV": 0.0, "absorption_of_a_small_sphere_in_water_um2_per_um3": {"400 to 700 nm": 12, "700 to 1350 nm": 1.8}, "mean_interband_ε2_from_800_to_2500_nm": 60}, "measured": ["Measured on Pt (Fm-3m): plasma energy 5.1 eV.", "Measured on Pt (Fm-3m): plasma energy 6.6 eV (300 K, infrared Drude fit).", "Measured on Pt (fcc, Fm-3m): plasma energy 5.15 eV (optical)."], "ground_state": {"method": "r²SCAN", "program": "dft", "energy_above_hull_meV_per_atom": 44, "magnetic_order": "none"}, "notes_on_the_results": {"notes": ["The free electrons' plasma energy is 7.71 eV (8.2 across c and 6.6 along c). The plasmon is given for light polarised across c, where the crystal conducts best. That polarisation's ε₁ first rises through zero at 6.59 eV, but with an ε₂ of 3.4 that is too damped to count as a plasmon. With such a loss a zero counts only if its width is under a fifth of its energy, and this one's width is 2.09 eV. That polarisation has no plasmon up to 24 eV.", "For light polarised across c, the ε₂ of the transitions between bands is already over 1 at 0.3 eV, the lowest energy that is looked at, so no onset is given.", "The absorption of a small sphere of it in water has no strong, clear peak between 0.5 and 5 eV, but rises to 106 μm² per μm³ by 5 eV. The sphere's plasmon needs ε₁ near −3.5 and a small ε₂.", "From 6.08 eV to 6.59 eV, ε₁ is negative for one polarisation and positive for another. But to count as hyperbolic it has to be larger in size than ε₂ in both, and no such range is 0.05 eV wide. Within that stretch it comes nearest at 6.27 eV, where ε is −0.51 + 3.6i across c and 0.49 + 3.3i along c.", "The remaining notes are on the crystal's structure and ground state.", "Another structure of this formula, a measured one (COD 4334349) in space group Fm-3m, lies 42 meV per atom below the crystal."]}, "run_times": {"this_property": ["r²SCAN single point with independent-particle optics (3 atoms, 1,250 k-points, 625-point k-mesh for the optics, 60 bands, k·p interpolation between the k-points): 47 s on 4 vCPUs (AMD EPYC)."]}}